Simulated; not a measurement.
{"step": "CH3C(O)2CHC(O)O* → CH3C(O)2CC(O)O* + H*", "face": "Rh(100)", "about": "Part of a network of reactions for the thermal atomic layer deposition of Rh on itself. The slab was cut from the crystal at rev-vdW-DF2's lattice (a = 3.811 Å), and is 7.6 Å thick, with its lowest 60% of atoms held. In rev-vdW-DF2 its surface energy is 14% above that of the lowest face that was tried, (111). In rev-vdW-DF2's tests of this slab with Cl, CO and an adatom, a finer k-mesh than the energies' moved an energy of adsorption by up to 0.01 eV (0.6%), a wider cell (where the site was the same) by 0.007 eV (0.4%), and more held layers by 0.02 eV (1.1%), where the percentages are of those energies' mean size.", "method": "Plane-wave PAW DFT in our DFT code. rev-vdW-DF2 made the structures and vibrations, from starts that learned potentials proposed, and r²SCAN+rVV10, optB88-vdW and RPBE are single points on those structures. optB88-vdW is close kin to rev-vdW-DF2, so their agreement shows little, and RPBE has no dispersion, so it binds large fragments too weakly. A star marks what is adsorbed. Each fragment is alone in its cell on a clean face, where a film that grows is crowded and rough. Energies are electronic, with no zero-point energy unless they say so. The slab is Rh80, with its lowest 48 atoms held, in a cell of 1.16 nm² by 25 Å, with a dipole correction. Its k-mesh is 2×2 shifted for structures and 3×3 for energies, which are extrapolated from a Gaussian smearing of 0.2 eV. Each energy had a search for lower electronic states. rev-vdW-DF2's also tested for a magnet, and the other methods have spin only where it found one. Wavenumbers are with the slab held still, so by the reduced mass the stretch of a bond to one of its atoms is too low, by up to about half where that atom is much the lighter. Reactants and products are each at their lowest found, and apart, from runs that aren't among those timed here. Atoms count as bonded within 1.22 times the sum of their covalent radii plus 0.1 Å, and hollows of different stacking aren't told apart.", "search": "The learned potential PET-MAD began 18 scans and 40 guesses with the bonds half made, and refined the lowest, which it also tried at 24 other places. Another learned potential climbed from 32 copies of the lowest tops. DFT tried 3 of the lowest paths, and a lower one may exist. Moves between sites and conformers are taken to be faster than the step. One calculator jumped between all these structures, which is the likely cause of any warning on its trajectory's energy.", "known_errors": ["Against 15 barriers of small molecules on Ru, Rh, Ir and NiAl, derived from measurements (three are those of functionals that match molecular beams, one of them RPBE), the mean absolute error was 0.41 eV (46% of the mean size) in rev-vdW-DF2, 0.50 (55%) in r²SCAN+rVV10, 0.35 (39%) in optB88-vdW and 0.16 (18%) in RPBE. On average rev-vdW-DF2 put the 7 from the gas 0.56 eV (77%) too low, the 5 splittings on the surface 0.29 eV (31%) too low and the 3 recombinations 0.28 eV (22%) too high. In rev-vdW-DF2, 29 differences between them of over 0.2 eV (0.87 on average) were 58% off, and 86% had the right sign. So rev-vdW-DF2 missed our pass mark (0.2 eV and 25%, with differences under 50% off and 85% right in sign). RPBE met it. Trends between faces are barely tested. No measured case had a halogen, a precursor or a large ligand, or was on Mo or a silicide.", "A random 162 steps were searched again on PET-MAD alone, about three times as hard and from another seed. In rev-vdW-DF2 its top was over 0.1 eV lower (about 14% of a typical barrier) in 24, and that much higher in 11. Only 10 of the lower ones were converged saddles that lead to the products, and those were at most 0.5 eV lower.", "As a test of the program alone, VASP made r²SCAN+rVV10 single points on the same structures for 1099 steps of smaller fragments without spin. Its barriers differed from our DFT code's by a mean 0.004 eV (0.6% of their mean size), and by at most 0.03."], "outcome": "The top is a saddle that was converged on DFT's forces, with a negative curvature along its mode. DFT relaxations from its two sides gave the structures before and after it. Those could stop at 0.05 eV/Å, so either may be a shelf and no true minimum.", "top_above_the_reactants_eV": {"rev-vdW-DF2": 0.92, "r²SCAN+rVV10": 0.95, "optB88-vdW": 0.99, "RPBE": 0.91, "range": "0.08 eV, 8% of their mean size (0.07 eV without RPBE)"}, "reaction_energy_eV": {"rev-vdW-DF2": 0.12, "r²SCAN+rVV10": 0.09, "optB88-vdW": 0.18, "RPBE": 0.09, "range": "0.09 eV, 75% of their mean size (0.09 eV without RPBE)", "signs": "agree"}, "rates": {"about": "By transition-state theory, at kT/h over the highest in free energy of the top and the two sides, with no tunnelling, diffusion or count of equivalent paths. Where two fragments meet, a constant is per site, and is to be multiplied by both coverages. The adsorbate's atoms vibrate harmonically on a rigid slab, with imaginary modes and those under 50 cm⁻¹ raised to that, which understates the entropy of what is loosely bound.", "°C": [200, 300, 400], "forward": {"rev-vdW-DF2_zero_point_change_to_the_top_eV": -0.16, "rev-vdW-DF2_prefactor_over_the_top_at_300_°C_per_s": "3.2e+13", "log10_rate_constant_per_s": {"rev-vdW-DF2": [5.3, 6.8, 7.9], "r²SCAN+rVV10": [5.0, 6.6, 7.7], "optB88-vdW": [4.5, 6.2, 7.4], "RPBE": [5.5, 7.0, 8.0], "range": [1.0, 0.8, 0.6], "range_without_RPBE": [0.8, 0.6, 0.5]}}, "backward": {"rev-vdW-DF2_zero_point_change_to_the_top_eV": -0.03, "rev-vdW-DF2_prefactor_over_the_top_at_300_°C_per_s": "8.7e+12", "log10_rate_constant_per_s": {"rev-vdW-DF2": [4.7, 6.1, 7.2], "r²SCAN+rVV10": [4.0, 5.6, 6.8], "optB88-vdW": [4.5, 6.1, 7.1], "RPBE": [4.5, 6.0, 7.1], "range": [0.7, 0.5, 0.4], "range_without_RPBE": [0.7, 0.5, 0.4]}}}, "in_rev-vdW-DF2": {"apart": {"CH3C(O)2CHC(O)O*": "O to 1 Rh (×2); O to 2 Rh (×2); C to 1 Rh", "CH3C(O)2CC(O)O*": "O to 2 Rh (×3); C to 2 Rh", "H*": "H to 2 Rh"}, "along_the_path": {"before": {"eV_against_the_top_on_the_structures_mesh": -0.23, "parting_C8–H9_Å": 1.15, "bonded": "O to 2 Rh (×3); C to 2 Rh; H to 1 Rh"}, "top": {"eV_against_the_top_on_the_structures_mesh": 0.0, "parting_C8–H9_Å": 1.56, "bonded": "O to 2 Rh (×3); C to 2 Rh; H to 1 Rh"}, "after": {"eV_against_the_top_on_the_structures_mesh": -0.63, "parting_C8–H9_Å": 2.75, "bonded": "O to 2 Rh (×3); C to 2 Rh; H to 2 Rh"}}, "at_the_top": {"bonds_to_the_slab_Å": {"O6–Rh(s)": [2.05, 2.12], "O7–Rh(s)": [2.09, 2.11], "C8–Rh(s)": [2.06, 2.09], "H9–Rh(s)": [1.62], "O11–Rh(s)": [2.09, 2.14]}, "own_bonds_Å": {"C1–C5": 1.5, "C5–O6": 1.44, "C5–O7": 1.47, "C5–C8": 1.55, "C8–C10": 1.51, "C10–O11": 1.38, "C10–O12": 1.21}, "bader_charge_e": -1.53, "bader_charges_e": {"C1": 0.03, "C5": 0.84, "O6": -0.91, "O7": -0.85, "C8": -0.21, "C10": 1.48, "O11": -0.97, "O12": -1.08}, "work_function_eV": {"clean": 5.37, "with_it": 5.54}, "d_band_centre_of_the_bonded_atoms_when_clean_eV": -1.7, "largest_move_of_a_slab_atom_Å": 0.2, "wavenumbers_cm-1": "791i 50 134 143 200 243 255 264 290 309 328 373 402 454 478 545 584 633 694 720 732 807 860 886 1008 1039 1084 1176 1352 1411 1420 1675 1842 2962 3030 3072", "structure_Å": "C1 0.00 0.00 3.69; H2 -0.77 0.61 4.17; H3 -0.05 -1.02 4.10; H4 1.00 0.41 3.89; C5 -0.21 -0.04 2.20; O6 0.95 -0.63 1.60; O7 -0.20 1.31 1.62; C8 -1.54 -0.57 1.61; H9 -1.40 -2.13 1.71; C10 -2.83 -0.33 2.36; O11 -3.98 -0.56 1.63; O12 -2.92 0.05 3.50; Rh(s) 1.16 -1.97 0.07; Rh(s) 1.26 0.90 0.16; Rh(s) -1.57 0.88 0.11; Rh(s) -1.52 -1.98 0.10; Rh(s) -4.21 -1.93 0.06; Rh(s) -4.23 0.88 0.06"}}, "run_times": ["a search for a fragment's poses with the learned potential PET-MAD (92 atoms): 1,201 s on 16 vCPUs (Intel Xeon).", "a search for a step's saddles with the learned potential PET-MAD (92 atoms): 818 s on 16 vCPUs (AMD EPYC).", "rev-vdW-DF2 search for a saddle and its ends in our DFT code, with the learned potential PET-MAD choosing the steps, 2 runs (92 atoms): 618 to 821 s each on 16 vCPUs (AMD EPYC, Intel Xeon).", "rev-vdW-DF2 relaxation of a slab in our DFT code (80 atoms): 67 s on 16 vCPUs (Intel Xeon).", "rev-vdW-DF2 single point on a slab in our DFT code, with a search for lower electronic states, 3 runs (80 to 92 atoms): 36 to 509 s each on 16 vCPUs (AMD EPYC).", "r²SCAN+rVV10 single point on a slab in our DFT code, with a search for lower electronic states, 2 runs (80 to 92 atoms): 157 to 186 s each on 16 vCPUs (AMD EPYC).", "optB88-vdW single point on a slab in our DFT code, with a search for lower electronic states, 2 runs (80 to 92 atoms): 129 to 165 s each on 16 vCPUs (Intel Xeon).", "RPBE single point on a slab in our DFT code, with a search for lower electronic states, 2 runs (80 to 92 atoms): 104 to 153 s each on 16 vCPUs (AMD EPYC, Intel Xeon).", "searches for saddles and their ends with a learned potential, and not DFT (92 atoms): 27 s on one shared H100.", "rev-vdW-DF2 force constants of an adsorbate by finite differences in our DFT code, 2 runs (92 atoms): 988 to 2,261 s each on 16 vCPUs (AMD EPYC, Intel Xeon)."]}